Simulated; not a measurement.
{"formula": "AgNbO3", "space_group": "Pbcm", "property": "relaxed structure and ground state", "method": {"name": "vdW-DF-cx", "program": "VASP 6.6.1", "in_general": "The crystal is relaxed with density functional theory in VASP, a plane-wave PAW code, using vdW-DF-cx, a nonlocal van der Waals functional, with spin. DFT starts from a learned potential's guess (PET-MAD or PET-OMat) where that lies near the starting structure, and from the starting structure too where the guess goes far. A few collinear magnetic orders are tried wherever a moment survives, and the relaxation keeps the starting symmetry unless such an order lowers it. All this is at 0 K, for perfectly ordered crystals, without zero-point energy, spin–orbit coupling or a Hubbard U. VASP gives the energies, forces and stresses, and our own optimiser moves the atoms and the cell, with the stress corrected for the finite cutoff."}, "values": {"volume_Å3_per_atom": 12.09, "density_g_per_cm3": 6.83, "formation_energy_eV_per_atom": -1.935, "band_gap_eV": 1.58, "least_direct_gap_eV": 1.62, "magnetic_order": "none"}, "structure": {"cell": {"a": 5.54, "b": 5.611, "c": 15.563}, "sites": [["Ag", "4c", 0.2427, 0.25, 0], ["Ag", "4d", 0.2387, 0.2237, 0.25], ["Nb", "8e", 0.2561, 0.7211, 0.125], ["O", "4c", 0.8148, 0.25, 0], ["O", "4d", 0.3118, 0.7727, 0.25], ["O", "8e", 0.0419, 0.0369, 0.6413], ["O", "8e", 0.4575, 0.0423, 0.1086]], "relaxed_in": "vdW-DF-cx", "starting_structure": "a measured one from the Crystallography Open Database", "before_relaxation": {"space_group": "Pbcm", "cell": {"a": 5.546, "b": 5.603, "c": 15.636}, "sites": [["Ag", "4c", 0.2445, 0.25, 0], ["Ag", "4d", 0.2423, 0.2274, 0.25], ["Nb", "8e", 0.2548, 0.7234, 0.125], ["O", "4c", 0.8043, 0.25, 0], ["O", "4d", 0.3022, 0.7664, 0.25], ["O", "8e", 0.0334, 0.0273, 0.6387], ["O", "8e", 0.4662, 0.0364, 0.1113]]}}, "measured": ["Measured at 292 K: a = 5.546 Å, b = 5.603 Å and c = 15.636 Å (Fábry et al., Acta Crystallographica C, 2000; COD 1100916). The relaxed volume is 0.4% smaller. In the measured cell, the relaxed fractional coordinates put every atom within 0.09 Å of its measured place."], "notes_on_the_results": {"notes": ["Relaxed AgNbO₃: space group Pbcm, 40 atoms in the primitive cell, 12.09 Å³ per atom, 6.83 g/cm³", "Neighbours: Ag1 has 9 O (3 at 2.37 and 6 at 2.74 to 2.88 Å) [3 more O at 3.15 to 3.17 Å]. Ag2 has 8 O at 2.42 to 2.72 Å [2 more O at 3.06 to 3.11 Å]. Nb has 6 O at 1.89 to 2.15 Å [NbO₆ octahedron, uneven bonds, angles 83 to 98°]. O1 has 2 Nb at 1.99 Å (157° apart) and 3 Ag (1 at 2.37 and 2 at 2.82 Å). O2 has 2 Nb at 1.99 Å (155° apart) and 2 Ag at 2.51 and 2.56 Å. O3 and O4 have 2 Nb (1 at 1.89 and 1 at 2.13 to 2.15 Å) (150 to 162° apart) and 3 Ag (1 at 2.37 to 2.42 and 2 at 2.71 to 2.88 Å). The shortest Ag–Nb distance is 3.28 Å, Ag–Ag 3.86 Å and Nb–Nb 3.89 Å.", "Formation energy: −1.935 eV per atom, from fcc Ag (space group Fm-3m), bcc Nb (space group Im-3m) and O₂ molecules.", "Magnetism: no moments survive from a start with parallel spins.", "Band gap (vdW-DF-cx): 1.58 eV, indirect, from a point near k = (0.5, 0.13, 0) to a point near k = (0.5, 0.48, 0). The least direct gap is 1.62 eV, at a point near k = (0.5, 0.46, 0). Here k is in the reciprocal axes of the conventional cell."]}, "run_times": {"this_calculation": ["The learned potential PET-MAD, first guess at the structure, which DFT may not use (40 atoms): 9 s on 4 vCPUs (AMD EPYC).", "VASP, vdW-DF-cx single point, 2 runs (40 atoms): 9.5 min (50 k-points) and 14 min (12 k-points, spin-polarised, light settings) on 32 vCPUs (AMD EPYC).", "The learned potential PET-OMat, finite-difference Hessian to precondition DFT's relaxation (40 atoms): 17 s on 4 vCPUs (AMD EPYC).", "VASP, vdW-DF-cx relaxation (40 atoms, 12 k-points, 4 steps): 20 min on 32 vCPUs (Intel Xeon).", "VASP, vdW-DF-cx single point with band energies (40 atoms, 18 k-points, bands at 119 k-points): 42 min on 32 vCPUs (AMD EPYC).", "Together these used 46 vCPU-hours."]}}